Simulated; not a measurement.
{"formula": "KCuTiSe2S", "space_group": "P2_1/m", "property": "Bader charges", "method": {"name": "r²SCAN, with Bader's analysis of the density", "program": "our DFT code", "known_error": "In our tests on over 100 crystals, our DFT code's and VASP's mean charges of an element differed by 0.01 e in the median, and by about 0.3 e at most, in perchlorates, where our DFT code's match a calculation with all the electrons."}, "notes": ["Sites are numbered by element in the order of the structure's list, and are given only where an element's atoms differ by 0.05 e or more.", "A Bader charge is not an oxidation state: in a salt it's usually smaller, and in an alloy it also counts how the atoms share the space.", "Our own script averages the atoms' charges, and gives any maximum of the density on a bond between two like atoms of a non-metal or metalloid to those atoms.", "The remaining notes are on the crystal's structure and ground state.", "r²SCAN puts Cu's and Ag's filled d levels too high, so such a compound's gap is typically 0.6 to 1.1 eV too narrow, and can close."], "structure": {"cell": {"a": 8.239, "b": 3.718, "c": 9.433, "beta": 112.86}, "sites": [["K", "2e", 0.2471, 0.25, 0.2358], ["Cu", "2e", 0.4195, 0.25, 0.8976], ["Ti", "2e", 0.8181, 0.25, 0.344], ["Se", "2e", 0.392, 0.25, 0.6373], ["Se", "2e", 0.7455, 0.25, 0.0587], ["S", "2e", 0.9713, 0.25, 0.6301]], "relaxed_in": "r²SCAN", "starting_structure": "a calculated one from the Open Quantum Materials Database"}, "values": {"mean_charges_e": {"K": 0.82, "Cu": 0.35, "Ti": 1.79, "Se": -0.92, "S": -1.12}, "charges_of_unlike_sites_e": {"Se1": -0.98, "Se2": -0.87}, "mean_basin_volumes_Å3": {"K": 20.9, "Cu": 13.1, "Ti": 9.5, "Se": 31.6, "S": 26.5}}, "ground_state": {"method": "r²SCAN", "program": "our DFT code", "energy_above_hull_meV_per_atom": 3, "magnetic_order": "none"}, "run_times": {"this_property": ["Our DFT code, r²SCAN single point with Bader charges (12 atoms, 320 k-points): 32 s on 16 vCPUs (Intel Xeon)."]}}